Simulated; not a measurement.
{"formula": "SrZr4N6", "space_group": "Cmcm", "property": "band gap", "method": {"name": "HSE06, without phonons or spin–orbit coupling, but for the values that name the coupling", "program": "dft", "known_error": "In our tests on 150 semiconductors to which it gave 1 to 4 eV, HSE06 missed the measured gap by 0.3 eV on average, and was up to about 1 eV too narrow in ionic ones."}, "notes": ["Coordinates of k are in the reciprocal axes of the conventional cell."], "structure": {"cell": {"a": 3.245, "b": 10.804, "c": 16.854}, "sites": [["Sr", "4c", 0, 0.1529, 0.25], ["Zr", "8f", 0, 0.1016, 0.6388], ["Zr", "8f", 0, 0.3683, 0.5473], ["N", "4a", 0, 0, 0], ["N", "4c", 0, 0.8281, 0.25], ["N", "8f", 0, 0.2645, 0.0793], ["N", "8f", 0, 0.4739, 0.6499]], "relaxed_in": "r²SCAN", "starting_structure": "a calculated one from the Alexandria database"}, "values": {"band_gap_eV": 1.42, "gap_type": "direct", "valence_top_at": "zone-boundary point k = (0, 1, 0)", "conduction_bottom_at": "zone-boundary point k = (0, 1, 0)", "least_direct_gap_eV": 1.42, "band_gap_with_spin_orbit_eV": 1.42}, "ground_state": {"method": "r²SCAN", "program": "dft", "energy_above_hull_meV_per_atom": 0, "band_gap_eV": 0.92, "magnetic_order": "none"}, "notes_on_the_results": {"notes": ["Spin–orbit coupling doesn't change the gap in r²SCAN on this structure, and so is taken not to change HSE06's."]}, "run_times": {"this_property": ["HSE06 single point with band energies (22 atoms, 54 k-points, bands at 4 k-points): 48 s on 16 vCPUs (AMD EPYC).", "r²SCAN+SOC single point with band energies (22 atoms, 54 k-points, with a search for the band edges over many further k-points): 30 s on 16 vCPUs (AMD EPYC).", "Together these used 21 vCPU-minutes.", "Of these, the runs added for a study of the band edges with spin–orbit coupling (methods run: r²SCAN+SOC) used 8.0 vCPU-minutes.", "A calculation may also rest on runs that weren't added for it."]}}